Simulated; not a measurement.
{"material": "monolayer Bi₂Se₃ on Os(0001)", "family": "contacts to monolayer semiconductors", "design": {"channel": "Bi2Se3", "contact": "Os", "face": null}, "system": "monolayer Bi₂Se₃ on Os(0001)", "channel": "Bi₂Se₃", "contact": "Os", "contact_structure": "hcp", "contact_face": "(0001)", "method": "One unstrained sheet on a slab of the contact, relaxed in r²SCAN+rVV10 by our DFT code, with 0.1 eV of Gaussian smearing, from a structure that the learned potential PET-MAD had chosen and relaxed. The Fermi level and the electrostatic potential are from r²SCAN+rVV10 single points in our DFT code. The work of separation is from r²SCAN+rVV10 single points on the whole and its two parts, in our DFT code. The free sheet's HSE06 band edges, from our DFT code, with spin–orbit shifts from HSE06 runs with and without the coupling in our DFT code, are placed by the electrostatic potential at the sheet's innermost atoms. The values are the cells' weighted mean. The check against measurements used spin–orbit shifts from r²SCAN+rVV10 in VASP, and wasn't repeated with the shifts that are used here.", "check_against_measurements": {"summary": "Against published spectra of 18 monolayers on clean conductors (such as those of Bruix et al.), hole barriers were 0.20 eV off (root mean square, and 0.64 at worst), and the change from one channel to another 0.13 eV off, while three monolayer transistors' electron barriers (Xing et al. and Liu et al.) were 0.16 to 0.63 eV under the calculated ones. The change from one contact to another is much less sure: in those spectra it was 0.23 eV off, no better than predicting no change (0.20), and in devices, mostly of thicker flakes that were calculated as one sheet, it was 0.34 eV off against 0.42, a gain that rests on one laboratory's series, with only 5 of 14 large calculated changes measured at half their size or more. One more measured contact gave no result, as its relaxation didn't settle. A later comparison, with one spectrum each of MoSSe, WSSe, PtTe₂, phosphorene, arsenene and PbI₂ (such as that of Sakano et al.), was worse: their hole barriers were 0.38 eV off (0.73 for phosphorene), and a change of channel 0.41 eV, against 0.73 for predicting none. Beyond those, only the dichalcogenides of Mo and W, PtSe₂, InSe and GaSe were compared. The other properties, the metallic compounds and most of the other contacts weren't.", "properties": {"electron barrier": {"bar": "missed, with an error of 0.23 eV in a change of contact in spectra, against 0.20 for predicting no change, though it met the bar in devices and, over all the spectra, for a change of channel", "least_change_taken_as_resolved": "0.45 eV"}, "hole barrier": {"bar": "missed, with an error of 0.23 eV in a change of contact in spectra, against 0.20 for predicting no change, though it met the bar in devices and, over all the spectra, for a change of channel", "least_change_taken_as_resolved": "0.45 eV"}}, "failed": {"a barrier's change between two contacts, against spectra": "an error in a change of 0.23 eV, against a bar of 0.40 and 0.20 for predicting no change, though it beat that against devices"}}, "limits": "This is an ideal, clean and static contact to an undoped sheet, unlike a metal that is evaporated straight onto one. The free sheet's edges are moved rigidly, which leaves out the contact's screening of the gap and the mixing of their states. Barriers read from transistors can be far lower. Only pure Fe, Co and Ni have spin, and no charge density wave is looked for, though a contact's free top layer can relax into one. The sheet can shift one thin slab's work function by up to about 0.3 eV.", "caution": "Some of these results are doubtful; see the notes after them.", "definitions": "The electron barrier is the sheet's conduction edge less the Fermi level, and the hole barrier the Fermi level less its valence edge. The spacing is between the two facing planes of atoms. The work of separation parts the two without letting either relax.", "free_sheet": {"structure": "quintuple layer", "lattice_A": [4.129, 4.129], "ionisation_energy_eV": 6.283, "electron_affinity_eV": 5.511}, "values": {"electron_barrier_eV": -0.421, "hole_barrier_eV": 1.193, "work_function_of_slab_underside_eV": 5.486, "vacuum_level_change_on_adding_sheet_eV": -0.274, "rigid_work_of_separation_J_per_m2": 3.675, "spacing_between_outer_planes_A": 2.175}, "cells": [{"contact_thickness": "5 planes", "contact_strains": [-0.0102, -0.0102], "area_A2": 44.3, "weight": 0.5, "values": {"electron_barrier_eV": -0.426, "hole_barrier_eV": 1.197, "work_function_of_slab_underside_eV": 5.449, "vacuum_level_change_on_adding_sheet_eV": -0.24, "rigid_work_of_separation_J_per_m2": 3.64, "spacing_between_outer_planes_A": 2.171}, "largest_force_eV_per_A": 0.015, "structure_from_learned_potential": {"cell_A": [[0.0, 7.152, 0.0], [-6.194, -3.576, 0.0], [0.0, 0.0, 32.383]], "symbols": ["Bi", "Bi", "Se", "Se", "Se", "Bi", "Bi", "Se", "Se", "Se", "Bi", "Bi", "Se", "Se", "Se", "Os", "Os", "Os", "Os", "Os", "Os", "Os", "Os", "Os", "Os", "Os", "Os", "Os", "Os", "Os", "Os", "Os", "Os", "Os", "Os", "Os", "Os", "Os", "Os", "Os", "Os", "Os", "Os", "Os", "Os", "Os", "Os", "Os", "Os", "Os"], "positions_A": [[-9.546, 1.032, 23.758], [-7.637, 2.019, 19.893], [-9.601, 3.442, 21.823], [-9.431, 1.025, 17.492], [-7.513, 2.251, 25.372], [-5.423, 1.016, 23.817], [-3.466, 2.543, 19.865], [-5.425, 3.337, 21.824], [-5.361, 1.003, 18.272], [-3.332, 2.231, 25.383], [-7.496, 4.612, 23.902], [-5.048, 5.651, 19.9], [-7.439, 7.061, 21.813], [-7.373, 4.597, 17.681], [-5.436, 5.774, 25.382], [-0.022, 0.007, 15.601], [-0.878, 2.532, 15.601], [-2.638, 0.526, 15.602], [-4.431, -1.521, 15.584], [-1.752, 5.11, 15.582], [-3.545, 3.049, 15.585], [-5.31, 1.022, 15.668], [-1.475, -0.511, 13.491], [-2.36, 2.044, 13.491], [-4.13, 0.0, 13.491], [-5.899, -2.044, 13.491], [-3.245, 4.598, 13.491], [-5.014, 2.554, 13.491], [-0.59, 4.087, 13.491], [0.0, 0.0, 11.295], [-0.885, 2.554, 11.295], [-2.655, 0.511, 11.295], [-4.424, -1.533, 11.295], [-1.77, 5.109, 11.295], [-3.54, 3.065, 11.295], [-5.309, 1.022, 11.295], [-1.475, -0.511, 9.1], [-2.36, 2.044, 9.1], [-4.13, 0.0, 9.1], [-5.899, -2.044, 9.1], [-3.245, 4.598, 9.1], [-5.014, 2.554, 9.1], [-0.59, 4.087, 9.1], [0.0, 0.0, 7.0], [-0.885, 2.554, 7.0], [-2.655, 0.511, 7.0], [-4.424, -1.533, 7.0], [-1.77, 5.109, 7.0], [-3.54, 3.065, 7.0], [-5.309, 1.022, 7.0]]}, "structure_after_dft": {"cell_A": [[0.0, 7.152, 0.0], [-6.194, -3.576, 0.0], [0.0, 0.0, 32.383]], "symbols": ["Bi", "Bi", "Se", "Se", "Se", "Bi", "Bi", "Se", "Se", "Se", "Bi", "Bi", "Se", "Se", "Se", "Os", "Os", "Os", "Os", "Os", "Os", "Os", "Os", "Os", "Os", "Os", "Os", "Os", "Os", "Os", "Os", "Os", "Os", "Os", "Os", "Os", "Os", "Os", "Os", "Os", "Os", "Os", "Os", "Os", "Os", "Os", "Os", "Os", "Os", "Os"], "positions_A": [[-9.792, -0.218, 24.064], [-7.276, 1.594, 19.424], [-9.887, 2.198, 22.182], [-9.516, 1.031, 17.476], [-7.876, 0.94, 25.662], [-5.688, -0.256, 24.098], [-2.745, 2.515, 19.808], [-5.865, 2.11, 21.94], [-5.072, 0.748, 18.071], [-3.664, 0.953, 25.651], [-7.789, 3.348, 24.108], [-5.142, 4.318, 20.444], [-7.805, 5.73, 22.296], [-7.337, 4.566, 17.487], [-5.802, 4.574, 25.651], [-0.019, 0.002, 15.486], [-0.881, 2.525, 15.498], [-2.631, 0.526, 15.502], [-4.412, -1.528, 15.492], [-1.774, 5.087, 15.507], [-3.547, 3.079, 15.498], [-5.315, 1.026, 15.564], [-1.475, -0.511, 13.417], [-2.36, 2.044, 13.417], [-4.13, 0.0, 13.417], [-5.899, -2.044, 13.417], [-3.245, 4.598, 13.417], [-5.014, 2.554, 13.417], [-0.59, 4.087, 13.417], [0.0, 0.0, 11.236], [-0.885, 2.554, 11.236], [-2.655, 0.511, 11.236], [-4.424, -1.533, 11.236], [-1.77, 5.109, 11.236], [-3.54, 3.065, 11.236], [-5.309, 1.022, 11.236], [-1.475, -0.511, 9.045], [-2.36, 2.044, 9.045], [-4.13, 0.0, 9.045], [-5.899, -2.044, 9.045], [-3.245, 4.598, 9.045], [-5.014, 2.554, 9.045], [-0.59, 4.087, 9.045], [0.0, 0.0, 6.968], [-0.885, 2.554, 6.968], [-2.655, 0.511, 6.968], [-4.424, -1.533, 6.968], [-1.77, 5.109, 6.968], [-3.54, 3.065, 6.968], [-5.309, 1.022, 6.968]]}}, {"contact_thickness": "6 planes", "contact_strains": [-0.0102, -0.0102], "area_A2": 44.3, "weight": 0.5, "values": {"electron_barrier_eV": -0.417, "hole_barrier_eV": 1.189, "work_function_of_slab_underside_eV": 5.523, "vacuum_level_change_on_adding_sheet_eV": -0.307, "rigid_work_of_separation_J_per_m2": 3.711, "spacing_between_outer_planes_A": 2.18}, "largest_force_eV_per_A": 0.038, "structure_from_learned_potential": {"cell_A": [[0.0, 7.152, 0.0], [-6.194, -3.576, 0.0], [0.0, 0.0, 35.082]], "symbols": ["Bi", "Bi", "Se", "Se", "Se", "Bi", "Bi", "Se", "Se", "Se", "Bi", "Bi", "Se", "Se", "Se", "Os", "Os", "Os", "Os", "Os", "Os", "Os", "Os", "Os", "Os", "Os", "Os", "Os", "Os", "Os", "Os", "Os", "Os", "Os", "Os", "Os", "Os", "Os", "Os", "Os", "Os", "Os", "Os", "Os", "Os", "Os", "Os", "Os", "Os", "Os", "Os", "Os", "Os", "Os", "Os", "Os", "Os"], "positions_A": [[-8.014, 5.635, 26.544], [-5.092, 5.172, 22.174], [-7.991, 7.994, 24.593], [-7.391, 4.58, 19.755], [-5.968, 6.842, 28.082], [-3.932, 5.577, 26.494], [-2.326, 6.365, 22.835], [-3.838, 8.114, 24.356], [-3.215, 4.623, 19.702], [-1.732, 6.844, 28.038], [-5.99, 9.183, 26.471], [-3.688, 9.558, 21.832], [-5.952, 11.627, 24.694], [-5.488, 8.083, 20.364], [-3.892, 10.47, 28.07], [-0.017, 0.005, 17.771], [-0.877, 2.532, 17.776], [-2.641, 0.522, 17.772], [-4.425, -1.53, 17.764], [-1.756, 5.111, 17.762], [-3.546, 3.058, 17.775], [-5.303, 1.026, 17.855], [-1.475, -0.511, 15.668], [-2.36, 2.044, 15.668], [-4.13, 0.0, 15.668], [-5.899, -2.044, 15.668], [-3.245, 4.598, 15.668], [-5.014, 2.554, 15.668], [-0.59, 4.087, 15.668], [0.0, 0.0, 13.469], [-0.885, 2.554, 13.469], [-2.655, 0.511, 13.469], [-4.424, -1.533, 13.469], [-1.77, 5.109, 13.469], [-3.54, 3.065, 13.469], [-5.309, 1.022, 13.469], [-1.475, -0.511, 11.298], [-2.36, 2.044, 11.298], [-4.13, 0.0, 11.298], [-5.899, -2.044, 11.298], [-3.245, 4.598, 11.298], [-5.014, 2.554, 11.298], [-0.59, 4.087, 11.298], [0.0, 0.0, 9.1], [-0.885, 2.554, 9.1], [-2.655, 0.511, 9.1], [-4.424, -1.533, 9.1], [-1.77, 5.109, 9.1], [-3.54, 3.065, 9.1], [-5.309, 1.022, 9.1], [-1.475, -0.511, 7.0], [-2.36, 2.044, 7.0], [-4.13, 0.0, 7.0], [-5.899, -2.044, 7.0], [-3.245, 4.598, 7.0], [-5.014, 2.554, 7.0], [-0.59, 4.087, 7.0]]}, "structure_after_dft": {"cell_A": [[0.0, 7.152, 0.0], [-6.194, -3.576, 0.0], [0.0, 0.0, 35.082]], "symbols": ["Bi", "Bi", "Se", "Se", "Se", "Bi", "Bi", "Se", "Se", "Se", "Bi", "Bi", "Se", "Se", "Se", "Os", "Os", "Os", "Os", "Os", "Os", "Os", "Os", "Os", "Os", "Os", "Os", "Os", "Os", "Os", "Os", "Os", "Os", "Os", "Os", "Os", "Os", "Os", "Os", "Os", "Os", "Os", "Os", "Os", "Os", "Os", "Os", "Os", "Os", "Os", "Os", "Os", "Os", "Os", "Os", "Os", "Os"], "positions_A": [[-8.06, 5.588, 26.405], [-5.21, 5.184, 22.097], [-8.02, 7.983, 24.481], [-7.406, 4.585, 19.748], [-6.013, 6.787, 27.952], [-3.949, 5.534, 26.366], [-2.424, 6.341, 22.714], [-3.908, 8.111, 24.217], [-3.194, 4.653, 19.735], [-1.785, 6.835, 27.957], [-6.035, 9.149, 26.4], [-3.767, 9.574, 21.682], [-5.992, 11.564, 24.619], [-5.62, 8.104, 20.325], [-3.914, 10.448, 27.962], [-0.022, 0.016, 17.75], [-0.887, 2.524, 17.752], [-2.636, 0.523, 17.742], [-4.404, -1.532, 17.747], [-1.772, 5.093, 17.739], [-3.555, 3.086, 17.752], [-5.307, 1.025, 17.81], [-1.475, -0.511, 15.668], [-2.36, 2.044, 15.668], [-4.13, 0.0, 15.668], [-5.899, -2.044, 15.668], [-3.245, 4.598, 15.668], [-5.014, 2.554, 15.668], [-0.59, 4.087, 15.668], [0.0, 0.0, 13.516], [-0.885, 2.554, 13.516], [-2.655, 0.511, 13.516], [-4.424, -1.533, 13.516], [-1.77, 5.109, 13.516], [-3.54, 3.065, 13.516], [-5.309, 1.022, 13.516], [-1.475, -0.511, 11.304], [-2.36, 2.044, 11.304], [-4.13, 0.0, 11.304], [-5.899, -2.044, 11.304], [-3.245, 4.598, 11.304], [-5.014, 2.554, 11.304], [-0.59, 4.087, 11.304], [0.0, 0.0, 9.147], [-0.885, 2.554, 9.147], [-2.655, 0.511, 9.147], [-4.424, -1.533, 9.147], [-1.77, 5.109, 9.147], [-3.54, 3.065, 9.147], [-5.309, 1.022, 9.147], [-1.475, -0.511, 7.068], [-2.36, 2.044, 7.068], [-4.13, 0.0, 7.068], [-5.899, -2.044, 7.068], [-3.245, 4.598, 7.068], [-5.014, 2.554, 7.068], [-0.59, 4.087, 7.068]]}}], "notes_on_the_results": {"notes": ["in the first cell, the atoms of the sheet's lowest plane lie from 1.97 to 2.56 Å over the contact's top plane, and the barriers are means over places that differ by up to 0.21 eV", "in the second cell, the atoms of the sheet's lowest plane lie from 1.98 to 2.57 Å over the contact's top plane, and the barriers are means over places that differ by up to 0.19 eV", "in the slab's own method the sheet's conduction edge lies at +0.09 eV from the Fermi level, so with 0.1 eV of smearing electrons enter that band and hold the Fermi level there; the electron barrier uses HSE06's edge with its spin–orbit shift, which lies at −0.51 eV from that one", "a negative electron barrier means that there is none, and its size is overstated, by up to 0.51 eV, since in the slab's own method, which has no spin–orbit coupling, that band begins to fill so much later", "a bond in the sheet has changed by over 10%, so the barriers only say where the free sheet's edges would lie"]}, "run_times": ["starting structure from the learned potential PET-MAD, 2 runs (50 to 57 atoms): 53 to 62 s each on 16 vCPUs (AMD EPYC).", "r²SCAN+rVV10 relaxation in our DFT code, 3 runs (50 to 57 atoms): 347 to 1,494 s each on 16 vCPUs (Intel Xeon).", "r²SCAN+rVV10 single point in our DFT code, 2 runs (50 to 57 atoms): 379 to 552 s each on 16 vCPUs (Intel Xeon).", "r²SCAN+rVV10 single points on the whole and its two parts in our DFT code, 2 runs (50 to 57 atoms): 166 to 298 s each on 16 vCPUs (AMD EPYC, Intel Xeon).", "HSE06 run on the free sheet of Bi₂Se₃ for its spin–orbit shifts, without the coupling, started from r²SCAN, in our DFT code (5 atoms): 58 s on 16 vCPUs (Intel Xeon).", "HSE06 run on the free sheet of Bi₂Se₃ for its spin–orbit shifts, with the coupling, started from r²SCAN, in our DFT code (5 atoms): 725 s on 16 vCPUs (Intel Xeon)."]}